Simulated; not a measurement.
{"formula": "Ba2AgSb2", "space_group": "C2/m", "property": "Mössbauer parameters", "of": {"nucleus": "121Sb"}, "method": {"name": "r²SCAN+rVV10", "program": "dft", "known_error": "In our tests its isomer shifts missed 16 measured ones by 0.5 mm/s on average, and its quadrupole couplings missed 83 measured ones of various elements, three of them Sb's, by 10% in the median."}, "notes": ["The parameters are for atoms at rest. Velocities are for the γ ray of 37.13 keV. The coupling is eQVzz, for the ground level's tabulated quadrupole moment Q of −543 mb (Stone, IAEA, INDC(NDS)-0833, 2021). A site's number counts its element's sites in the structure's order.", "The isomer shift is against InSb, from the density at the nucleus by a straight line that is fitted to the measured shifts of 16 sites. In our tests that line put InSb itself at +0.47 mm/s, and not at zero. How well it ranks similar crystals hasn't been tested.", "Spin–orbit coupling is left out, which can move the gradients at and beside Sb. In our tests it moved some heavy elements' by next to nothing, and Bi's in Bi₂Se₃ by over half."], "caution": "The crystal's structure or ground state is in some doubt; see the notes after the results.", "structure": {"cell": {"a": 12.564, "b": 4.805, "c": 12.308, "beta": 111.42}, "sites": [["Ba", "4i", 0.08, 0, 0.4054], ["Ba", "4i", 0.3088, 0, 0.8532], ["Ag", "4i", 0.4177, 0, 0.1796], ["Sb", "4i", 0.0513, 0, 0.9136], ["Sb", "4i", 0.3392, 0, 0.3602]], "relaxed_in": "r²SCAN+rVV10", "starting_structure": "a guess, made by putting other elements into a known structure and scaling its cell"}, "values": {"sites": {"Sb1": {"isomer_shift_mm_per_s": 0.76, "quadrupole_coupling_mm_per_s": -15.6, "Vzz_1e21_V_per_m2": 35.6, "asymmetry": 0.56, "Vzz_axis": "towards a neighbouring Sb"}, "Sb2": {"isomer_shift_mm_per_s": 1.08, "quadrupole_coupling_mm_per_s": -6.65, "Vzz_1e21_V_per_m2": 15.2, "asymmetry": 0.16, "Vzz_axis": "towards a neighbouring Ag"}}, "mean_isomer_shift_mm_per_s": 0.92}, "ground_state": {"method": "r²SCAN+rVV10", "program": "dft", "energy_above_hull_meV_per_atom": 51, "magnetic_order": "none"}, "notes_on_the_results": {"notes": ["By Löwdin's projections, Sb1's valence shell holds 1.57 s and 3.79 p electrons, of which the p orbital along the axis of Vzz holds 0.98 electrons, and the two across it 1.41 each on average; Sb2's valence shell holds 1.55 s and 3.97 p electrons, of which the p orbital along the axis of Vzz holds 1.26 electrons, and the two across it 1.36 each on average. These counts move charge from anions to cations, so they compare only between sites with like neighbours, and to about 0.03 electron. In our tests such counts followed large changes of a gradient, but not always those of about 10%. In a few test crystals an s electron was worth about −19 mm/s of shift, and a p electron +1.", "The remaining notes are on the crystal's structure and ground state.", "The ground state's bands, in r²SCAN+rVV10, touch or overlap only slightly, and that functional can close a real gap."]}, "run_times": {"this_property": ["r²SCAN+rVV10 single point with electric field gradients, 2 runs (10 atoms): 31 s (675 k-points) and 49 s (1,152 k-points) on 16 vCPUs (AMD EPYC).", "r²SCAN+rVV10 single point (10 atoms, 240 k-points): 12 s on 16 vCPUs (AMD EPYC).", "Together these used 25 vCPU-minutes."]}}